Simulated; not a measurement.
{"formula": "CaIn", "space_group": "Pm-3m", "property": "optical response and colour of a metal", "method": {"name": "r²SCAN", "program": "dft", "known_error": "In our tests on 21 metals, its reflectance near 633 nm missed the measured one by 4 percentage points in the median, but by 19 to 28 in copper, TiN and AuAl₂, and in an earlier test by 38 in VN."}, "notes": ["The spectrum is that of independent particles, without local fields or spin–orbit coupling. The free electrons' damping isn't calculated, but taken as 0.1 eV. The transitions between bands are smeared by 0.1 eV, and their lifetimes, which would smooth peaks and dips, are left out.", "A reflectance is a flat surface's at normal incidence, and the colour is that of its mirror reflection in daylight. They and ε are means over polarisations. The film is free-standing and has that mean ε, and the sunlight is AM1.5G. The sphere is far smaller than the wavelength, and a value for a range is a mean over photon energy. The dip is the lowest clear local minimum from 390 to 750 nm, and its place is only rough.", "The lowest plasmon is taken as the first energy at which ε₁ rises through zero with an ε₂ under 2, or under 5 if that zero is sharp. The strongest peak of energy loss can lie far higher. Over 8 eV ε₁ often grazes zero, so the plasmon can be many eV wide, and another zero could have counted. Its energy hasn't been tested against measurement.", "The remaining notes are on the crystal's structure and ground state.", "A real form can lie above another if it is made at high pressure or temperature. DFT can also misrank two forms, as r²SCAN puts rutile above anatase, and hcp Co above bcc."], "caution": "The crystal's structure or ground state is in some doubt; see the notes after the results.", "values": {"unscreened_plasma_energy_of_free_electrons_eV": 6.38, "lowest_plasmon_eV": 10.64, "interband_onset_eV": null, "reflectance_percent": {"450 nm": 58, "550 nm": 58, "633 nm": 70, "650 nm": 70}, "permittivity_at_633_nm": {"ε1": -12, "ε2": 12}, "dip_in_reflectance": {"wavelength_nm": 510, "reflectance_percent": 48}, "interband_ε2": {"0.5 eV": 1.6, "0.75 eV": 8.9, "1 eV": 12, "1.25 eV": 16, "1.5 eV": 20, "2 eV": 10, "3 eV": 8.3, "5 eV": 5.6}, "plasmonic_quality_−ε1/ε2_at_633_nm": 1.0, "colour_CIELAB": {"L*": 81, "a*": 10, "b*": 2, "C*": 11}, "sunlight_absorbed_by_an_opaque_piece_percent": 33, "daylight_through_a_10_nm_film_percent": 39, "absorption_of_a_small_sphere_in_water_um2_per_um3": {"400 to 700 nm": 24, "700 to 1350 nm": 6.1}, "mean_interband_ε2_from_800_to_2500_nm": 12}, "structure": {"cell": {"a": 3.839}, "sites": [["Ca", "1a", 0, 0, 0], ["In", "1b", 0.5, 0.5, 0.5]], "relaxed_in": "r²SCAN", "starting_structure": "a calculated one from the Materials Project"}, "ground_state": {"method": "r²SCAN", "program": "dft", "energy_above_hull_meV_per_atom": 7, "magnetic_order": "none"}, "notes_on_the_results": {"notes": ["With the transitions between bands, the lowest plasmon lies at 10.64 eV, where the mean ε₁ rises through zero and ε₂, with the free electrons' part, is 0.36.", "Up to 8 eV, the mean ε₂ of the transitions between bands has local peaks of 21 at 1.5 eV, 12 at 2.6 eV, 5.6 at 5.0 eV and 2.6 at 7.4 eV. It is already over 1 at 0.3 eV, the lowest energy that is looked at, so no onset is given. A clear window, in which it stays under 1 just above the plasmon, is looked for only where the plasmon lies under 5 eV.", "Between 0.5 and 5 eV, a small sphere of it in water absorbs with its most prominent peak at 4.16 eV, where its cross-section for each volume is 104 μm² per μm³ and ε is −2.5 + 4.0i. The sphere's plasmon needs ε₁ near −3.5 and a small ε₂.", "The remaining notes are on the crystal's structure and ground state.", "The crystal lies 7 meV per atom above another structure of this formula, one from the Materials Project in space group I4/mmm."]}, "run_times": {"this_property": ["r²SCAN single point with independent-particle optics (2 atoms, 11×11×11 k-mesh, 22 empty bands): 22 s on 4 vCPUs (AMD EPYC)."]}}